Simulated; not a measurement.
{"formula": "V2CrRh", "space_group": "P4/mmm", "property": "magnetocrystalline anisotropy and orbital moments", "method": {"name": "r²SCAN with spin–orbit coupling, in the projected form, by second variation, summed by tetrahedra", "program": "dft", "known_error": "On 20 ferromagnetic metals in our tests, given their measured structures and orders, it had the measured easy direction for 16 and the anisotropy constant within a factor of two for 10, but another order can reverse its sign. r²SCAN has no unique form for spins that can tilt. On 60 random magnets with small cells, in the DFT code but with smearing, older PAW data and coarser k-meshes, the spin–orbit part in its multicollinear form, which we trust less, differed from the projected form's by a median of 21%, and had the other sign for 6. In the projected form, second variation came within 10% of self-consistent runs for 56 of the 58 of those that had both."}, "notes": ["In the calculated order, spins are opposed in all of the Cr–V pairs at 2.53 Å and in none of the V–V pairs at 2.84 Å. The real crystal's pattern can be another.", "The anisotropy is for 0 K, and includes the dipolar energy. We haven't tested the orbital moments against measurements.", "The remaining notes are on the crystal's structure and ground state.", "r²SCAN puts the magnetic metals Cr, Fe and Co too low in energy beside many of their compounds, so one that has been made can seem unstable, most of all where that element is among its competing phases.", "r²SCAN can give a metal moments that are too large, or that the real one lacks, and can choose the wrong order."], "caution": "The crystal's structure or ground state is in some doubt; see the notes after the results.", "values": {"anisotropy_constant_MJ_per_m3": -0.12, "anisotropy_energy_meV_per_magnetic_atom": -0.013, "easy_plane_at_right_angles_to": "c", "direction_is_clear_of_the_k_point_error": true, "field_that_turns_it_out_of_the_plane_T": 1.4, "spin_magnetisation_T": 0.23, "orbital_moments_μB": {"spins along c": {"V": -0.006, "Cr": -0.003, "Rh": -0.013}, "spins along a": {"V": -0.007, "Cr": -0.003, "Rh": -0.009}}}, "structure": {"cell": {"a": 2.954, "c": 6.023}, "sites": [["V", "2g", 0, 0, 0.2362], ["Cr", "1c", 0.5, 0.5, 0], ["Rh", "1d", 0.5, 0.5, 0.5]], "relaxed_in": "r²SCAN", "starting_structure": "a calculated one from the Alexandria database"}, "ground_state": {"method": "r²SCAN", "program": "dft", "energy_above_hull_meV_per_atom": 51, "magnetic_order": "ferrimagnetic"}, "notes_on_the_results": {"notes": ["Spin–orbit coupling is added to the collinear state by second variation. In r²SCAN the spin moments within atomic spheres are V 1.15, Cr −1.52, Rh 0.05 μB. The magnetic atoms are taken to be those of V and Cr.", "The spins lie in the plane at right angles to c. Along c they cost 0.0135 meV per magnetic atom more, so K = −0.123 MJ/m³, to within about 0.017 from the k-points and how they are summed.", "In meV per magnetic atom, the energy along a less that along c is made of −0.0087 from spin–orbit coupling in second variation with smearing, +0.0002 from removing the smearing and −0.0050 from the dipolar fields between the atoms (without a sample's shape). Half the change in each element's spin–orbit energy is V −0.0008, Cr +0.0013, Rh −0.0086. That splits what two elements cause together equally between them, and would add up to the first part if second order were exact.", "Orbital moments are means over a site's atoms, projected on orthogonalised (Löwdin) atomic orbitals, in second variation, and positive where parallel to the atom's spin.", "As a magnet it has no easy axis, and so no magnetic hardness.", "The dipolar part is summed over the spin density of the run without spin–orbit coupling. It leaves out each atom's field on itself, taking an atom to be all the points that lie nearest to it.", "In its projected form, r²SCAN sees the spin density only along the direction that is being tested, so a tilt of the spins away from that direction has no exchange field.", "The finest k-mesh has 8,112 points. The directions' energies are summed on it by tetrahedra, which have no smearing but converge more slowly with the k-mesh. The density, the spin and orbital moments and the elements' shares have a Gaussian smearing of 0.1 eV. The PAW data and the cutoff, of 528 eV, are the defaults of the DFT code.", "The remaining notes are on the crystal's structure and ground state.", "Against the structure on which the magnetic orders were first compared, the lowest one's relaxation strains the crystal by up to 1.2% and shifts atoms by up to 0.05 Å."]}, "run_times": {"this_property": ["r²SCAN single point (4 atoms, 1,014 k-points, spin-polarised): 20 s on 4 vCPUs (Intel Xeon).", "NumPy and SciPy, dipolar sum over the spin density: 2 s on 4 vCPUs (Intel Xeon).", "r²SCAN single point with force-theorem magnetic anisotropy, continued from the converged state (4 atoms, 1,014 k-points, 8,112-point k-mesh for the non-self-consistent bands, spin-polarised): 2.9 min on 4 vCPUs (Intel Xeon).", "Together these used 13 vCPU-minutes."]}}